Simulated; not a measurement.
{"material": "amorphous B₅₇Ca₁₈Si₁₆Al₉ oxide", "nominal_atomic_percent": {"Al": 3.61, "B": 22.89, "Ca": 7.23, "O": 59.84, "Si": 6.43}, "how_its_cells_were_made": "The learned potential PET-MAD-S 1.6 cooled 6 melts of about 98 atoms (starting temperature 2700 to 3500 K) at 74 to 95 K/ps, with its pressure corrected to DFT's, to 45% of their starting temperature, and then to 300 K in a few ps. VASP, in r²SCAN+rVV10 without spin, then relaxed each glass's atoms and volume at 0 K. Springs kept the hot anions from pairing. So fast a quench leaves more disorder than a real glass has, and the composition may really crystallise or unmix.", "cell": "Number 4 of 6. One cell's values scatter about the glass's.", "atoms_in_the_cell": {"Al": 3, "B": 23, "Ca": 8, "O": 59, "Si": 6}, "structure": {"method": "A learned potential's quench, last relaxed in r²SCAN+rVV10 by our DFT code.", "cubic_cell_side_angstrom": 10.642, "positions_angstrom": {"Al": [[1.93, 2.51, 5.84], [8.75, 10.48, 0.74], [5.19, 5.1, 10.48]], "B": [[8.52, 2.53, 8.61], [7.78, 8.91, 3.64], [0.28, 3.31, 8.26], [10.36, 6.74, 7.19], [0.56, 0.74, 1.07], [2.42, 8.67, 4.12], [7.14, 5.69, 8.67], [7.34, 3.44, 10.62], [9.04, 7.13, 5.19], [9.67, 7.68, 0.93], [7.21, 2.13, 4.66], [3.67, 8.1, 0.25], [3.79, 7.79, 8.22], [7.24, 5.13, 1.78], [5.09, 5.76, 7.94], [2.78, 2.06, 0.9], [7.51, 0.56, 2.76], [2.67, 4.97, 4.43], [4.49, 1.79, 5.18], [9.23, 6.74, 9.27], [3.93, 1.19, 10.26], [6.31, 3.91, 5.01], [9.03, 5.26, 3.44]], "Ca": [[5.07, 6.68, 3.59], [6.74, 7.87, 0.57], [4.9, 2.86, 8.16], [1.88, 5.69, 9.68], [4.73, 10.16, 2.6], [10.34, 10.3, 4.82], [10.04, 3.55, 5.32], [10.24, 3.57, 0.94]], "O": [[1.36, 1.82, 0.97], [10.5, 6.76, 8.54], [5.84, 0.25, 7.0], [6.07, 3.53, 10.19], [8.4, 2.86, 9.94], [3.67, 5.29, 0.59], [2.52, 7.36, 7.65], [3.66, 7.51, 9.66], [8.34, 10.09, 7.23], [8.48, 5.62, 8.7], [0.1, 7.71, 1.79], [7.2, 0.28, 1.47], [6.42, 6.21, 9.73], [9.2, 5.88, 4.71], [6.37, 5.17, 7.64], [7.95, 1.24, 5.49], [6.52, 9.44, 9.07], [7.4, 1.96, 8.0], [4.77, 0.73, 9.29], [1.55, 9.35, 3.21], [6.03, 5.63, 1.49], [3.68, 8.47, 3.83], [7.99, 5.82, 2.7], [9.9, 0.98, 1.41], [0.45, 3.88, 9.43], [3.24, 2.35, 10.07], [4.86, 7.03, 7.58], [8.8, 8.73, 1.02], [1.29, 4.91, 1.22], [3.19, 3.01, 1.83], [1.72, 8.28, 5.27], [8.83, 10.58, 9.67], [5.8, 2.52, 5.29], [5.63, 4.98, 4.86], [4.27, 4.97, 8.72], [1.93, 3.9, 4.72], [0.68, 6.14, 6.41], [3.64, 2.21, 6.2], [7.08, 1.69, 3.33], [7.8, 4.03, 1.14], [9.48, 6.62, 0.08], [8.72, 8.24, 4.44], [9.63, 2.73, 7.86], [9.78, 4.23, 3.15], [3.16, 5.27, 3.17], [3.03, 5.96, 5.35], [1.18, 3.28, 7.23], [2.47, 7.99, 0.96], [4.74, 8.65, 0.84], [6.62, 8.5, 3.17], [0.94, 10.09, 0.8], [8.51, 7.98, 9.03], [4.01, 9.21, 8.0], [3.64, 0.77, 0.89], [9.34, 7.38, 6.51], [7.63, 3.53, 4.81], [0.64, 1.52, 5.22], [8.27, 10.24, 3.47], [4.32, 0.9, 4.26]], "Si": [[2.07, 6.95, 6.18], [7.4, 0.73, 6.9], [1.3, 8.78, 1.68], [5.24, 10.13, 8.34], [8.14, 9.47, 8.74], [2.75, 4.58, 1.72]]}}, "density": {"method": "The volume that VASP's r²SCAN+rVV10 gave after the learned potential's quench.", "known_error": "It was 4% from the measured density (root mean square) in 45 oxide glasses and dense films.", "g_per_cm3": 2.43}, "thermal_conductivity": {"method": "Calculated by the harmonic theory of Allen and Feldman, in r²SCAN+rVV10 without spin, by our plane-wave PAW DFT code. That relaxed the cell's atoms again at its volume, to 0.003 eV/Å, and found its force constants by perturbation theory, at 500 eV and Γ. They were interpolated to 4×4×4 wavevectors, with the long-ranged forces of the Born charges. A mode's diffusivity sums its couplings to the others by the heat flux, and we gave that sum's delta function a Gaussian's standard deviation of 1.7 meV, which is four spacings of the lower half of the modes. The modes have Bose–Einstein statistics, and the structure is frozen at every temperature. Anharmonicity, the long free paths of sound waves, any electrons' heat and a film's interfaces are left out.", "known_error": "It usually reads low, and it failed its check on films. For about 55 bulk oxide glasses at room temperature, it gave a median 0.8 of the measured value, and 0.65 to 1.1 for eight in ten. About a quarter of those were measured as diffusivities, which we multiplied by our own heat capacities. For 19 oxide and nitride films the median was 0.8 too, but that range was 0.5 to 1.6, and it predicted the changes between one laboratory's films no better than assuming none. In–Zn and In–Ga–Zn oxides read 0.45 to 0.75, and no oxide of Hf or Zr could be checked. Other temperatures are nearly unchecked, and the cold values can be much lower still, as Si₃N₄'s was at 100 K.", "cautions": ["Some of these results are doubtful; see the notes after them."], "at_300_k_w_per_m_k": 0.767, "along_x_y_and_z_at_300_k_w_per_m_k": [0.81, 0.687, 0.805], "by_temperature_w_per_m_k": {"100 K": 0.412, "150 K": 0.548, "200 K": 0.643, "250 K": 0.713, "300 K": 0.767, "400 K": 0.845, "500 K": 0.896, "600 K": 0.932}, "notes_on_the_results": {"cautions": ["In this cell, some interpolated modes away from Γ are imaginary, and are left out."]}}, "dielectric_response": {"method": "Perturbation theory in r²SCAN+rVV10 by our DFT code, on a shifted 2×2×2 mesh, with the ions' part from the harmonic modes at Γ. One soft mode can dominate that part in a cell.", "known_error": "These weren't themselves checked against measurements. In 356 oxide cells both constants were a median 2% above those of a method in VASP, whose static constant erred by about 25% against measured oxides. That one was 1.6 to 1.8 times too high for five of nine films with much La or Zr, and only 0.4 to 0.6 of the four highest measured constants, those of Nb₂O₅, SrTa₂O₆, LaLuO₃ and a bismuth borate.", "electronic_dielectric_constant": 2.46, "static_dielectric_constant": 7.9, "mean_born_charges_e": {"Al": 2.69, "B": 2.19, "Ca": 2.42, "O": -1.64, "Si": 3.15}}, "run_times": ["r²SCAN+rVV10 relaxation, perturbation theory with a field and Allen–Feldman sums in our DFT code (99 atoms): 302 s on 16 vCPUs (AMD EPYC)."]}